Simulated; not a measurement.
{"formula": "Rb2CuRhF6", "space_group": "Fm-3m", "property": "Bader charges", "method": {"name": "r²SCAN, with Bader's analysis of the density", "program": "our DFT code", "known_error": "In our tests on over 100 crystals, our DFT code's and VASP's mean charges of an element differed by 0.01 e in the median, and by about 0.3 e at most, in perchlorates, where our DFT code's match a calculation with all the electrons."}, "notes": ["A Bader charge is not an oxidation state: in a salt it's usually smaller, and in an alloy it also counts how the atoms share the space.", "Our own script averages the atoms' charges, and gives any maximum of the density on a bond between two like atoms of a non-metal or metalloid to those atoms.", "The remaining notes are on the crystal's structure and ground state.", "r²SCAN puts Cu's and Ag's filled d levels too high, so such a compound's gap is typically 1 to 2 eV too narrow, and can close."], "structure": {"cell": {"a": 8.309}, "sites": [["Rb", "8c", 0.25, 0.25, 0.25], ["Cu", "4a", 0, 0, 0], ["Rh", "4b", 0.5, 0.5, 0.5], ["F", "24e", 0.254, 0, 0]], "relaxed_in": "r²SCAN", "starting_structure": "a calculated one from the Alexandria database"}, "values": {"mean_charges_e": {"Rb": 0.91, "Cu": 1.09, "Rh": 1.47, "F": -0.73}, "mean_basin_volumes_Å3": {"Rb": 22.0, "Cu": 10.1, "Rh": 12.5, "F": 12.8}}, "ground_state": {"method": "r²SCAN", "program": "our DFT code", "energy_above_hull_meV_per_atom": 39, "magnetic_order": "none"}, "run_times": {"this_property": ["Our DFT code, r²SCAN single point with Bader charges (10 atoms, 7×7×7 k-mesh): 10 s on 4 vCPUs (Intel Xeon)."]}}